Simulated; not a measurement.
{"formula": "ErMn2", "space_group": "P6_3/mmc", "property": "altermagnetism and spin splitting", "method": {"name": "r²SCAN", "program": "our DFT code", "known_error": "Its classing of a given order agreed with a second analysis for all 137 antiferromagnets in our tests, so it is as sure as the calculated order and structure."}, "notes": ["The class leaves out the moments of the 4f electrons that are held in the core, and so holds only while those have no order of their own.", "The remaining notes are on the crystal's structure and ground state.", "A real form can lie above another if it is made at high pressure or temperature. DFT can also misrank two forms, as r²SCAN puts rutile above anatase, and hcp Co above bcc.", "Er is calculated as trivalent, with its 4f electrons held in the core, so their moment and levels are left out. Its PAW file is pslibrary's, regenerated with an added f projector that was set by agreement with VASP.", "r²SCAN can give a metal moments that are too large, or that the real one lacks, and can choose the wrong order.", "r²SCAN's large moments on Mn made several metals' volumes over 5% too large in our tests."], "caution": "The crystal's structure or ground state is in some doubt; see the notes after the results.", "values": {"is_altermagnet_without_4f_moments": false, "largest_spin_moment_within_a_sphere_without_4f_moments_μB": 3.83, "best_other_order_less_best_altermagnet_meV_per_magnetic_atom": -57}, "structure": {"cell": {"a": 5.479, "c": 8.979}, "sites": [["Er", "4f", "1/3", "2/3", 0.0622], ["Mn", "2a", 0, 0, 0], ["Mn", "6h", 0.8322, 0.6644, 0.25]], "relaxed_in": "r²SCAN", "starting_structure": "a measured one from the Crystallography Open Database"}, "ground_state": {"method": "r²SCAN", "program": "our DFT code", "energy_above_hull_meV_per_atom": 11, "magnetic_order_without_4f_moments": "antiferromagnetic"}, "notes_on_the_results": {"notes": ["In the calculated order, spins are opposed in 2/3 of the Mn2–Mn2 pairs at 2.72 Å and in 2/3 of the Mn1–Mn2 pairs at 2.75 Å. An element's sites are numbered as they come in the structure. The real crystal's pattern can be another.", "It isn't an altermagnet, since a translation takes one spin's atoms to the other's, which makes the two spins' bands the same at every k-point. Of the orders that were searched, the best altermagnet lies 57 meV per Mn higher. That compares the best order of each sort on the structure and k-points of the search's rougher runs, and so leaves out what each gains by relaxing.", "The remaining notes are on the crystal's structure and ground state.", "Its volume ends 12% larger than in the measured structure from which it began, which is beyond the usual error.", "The crystal lies 11 meV per atom above another structure of this formula, one from the Materials Project in space group Fd-3m.", "A non-collinear magnetic order, of which none was calculated, is likely to be lower.", "In its magnetic order, a distortion strains the crystal by up to 0.5% and shifts atoms by up to 0.10 Å, which is averaged out in the structure that is given."]}}